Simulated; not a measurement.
{"formula": "SrCoCuGe2", "space_group": "I-4m2", "property": "magnetic ground state among collinear orders", "method": {"name": "r²SCAN", "program": "dft", "known_error": "On metals of V to Ni other than oxides and halides in our tests, it told rightly whether a magnet has a net moment or is an antiferromagnet in 82 of 96, made strong magnets' net moments 14% too large on average, and gave moments to 13 of 22 that have no magnetic order. Its competing phases and elements may have used any of our builds. Put on one zero, their energies agreed within 0.13 meV per atom in nine of ten, but about one magnetic run in fifty ended in another state."}, "notes": ["The moments are spins alone, and a site's is that within a sphere whose radius is about 0.4 of its atom's shortest bond.", "r²SCAN puts the magnetic metals Cr, Fe and Co too low in energy beside many of their compounds, so one that has been made can seem unstable, most of all where that element is among its competing phases.", "Plain r²SCAN's moments in the antiferromagnetic metals that we tested were about right where the measured ones are large, but 1 to 2 μB too high where those are about 2 μB or less. Plain r²SCAN also gives moments, small or large, to many metals that have no magnetic order."], "caution": "Some of these results are doubtful; see the notes after them.", "structure": {"cell": {"a": 4.175, "c": 10.446}, "sites": [["Sr", "2a", 0, 0, 0], ["Co", "2c", 0, 0.5, 0.25], ["Cu", "2d", 0, 0.5, 0.75], ["Ge", "4e", 0, 0, 0.367]], "relaxed_in": "r²SCAN", "starting_structure": "a calculated one from the Alexandria database"}, "values": {"magnetic_order": "antiferromagnetic", "kind_of_order_is_decided_in_this_method": true, "net_moment_μB_per_formula_unit": 0.0, "site_moments_μB": {"Co": [1.61, -1.61]}, "list_of_orders": [{"order": "the ground state's order (spins opposed in all of the Co–Co pairs at 4.19 Å and half at 5.98 Å)", "energy_meV_per_magnetic_atom": -33}, {"order": "parallel spins", "energy_meV_per_magnetic_atom": 0}, {"order": "spins opposed in none of the Co–Co pairs at 4.19 Å and all at 5.98 Å", "energy_meV_per_magnetic_atom": 21}, {"order": "spins opposed in half of the Co–Co pairs at 4.19 Å and half at 5.98 Å", "energy_meV_per_magnetic_atom": 35}]}, "ground_state": {"method": "r²SCAN", "program": "dft", "energy_above_hull_meV_per_atom": 40}, "notes_on_the_results": {"notes": ["By their coarse meshes of k-points, the list's energies can be several meV off.", "Spins are opposed in all of the Co–Co pairs at 4.17 Å and in none at 5.90 Å. The spins form alternating (110) layers, 3.0 Å apart.", "This is the lowest state found from five collinear starts. The list's distances and energies, per Co, are from rougher runs with fewer k-points, on the structure relaxed from parallel spins. With the two compared states relaxed and with the full k-points, this state lies 34 meV per Co below parallel spins. The list leaves out the state without moments, which lies at +312."]}}